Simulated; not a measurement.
{"series": "β-Hydride elimination from NMe2 in Al(NMe2)Z2, in the gas", "what_changes": "the ligand Z, which stays", "about": "These values are gathered from the members' own records, and the series may have further members that aren't given here. A pair of members is compared in the methods that have both. The methods disagree on it if two put it in opposite orders, each by more than any stated margin, and it's otherwise too close to tell if one is within that margin. Signs are counted likewise. A percentage is null where the mean size is within the margin. Agreement between methods doesn't show that they're right.", "quantities": [{"quantity": "the reaction's enthalpy at 298 K, in kJ/mol", "methods_and_checks": ["Single points, in Gaussian bases, on PBE0-D3(BJ) structures, with shared vibrational and spin–orbit terms. CCSD(T) is in a triple-zeta basis, with MP2's correction to quadruple zeta. A member may never have been made. The check that follows covers only the members that are marked as within it. On 16 measured enthalpies of reductive elimination (of H2, CH4, SiH4 or a halogen, mostly from groups 13 and 14), ωB97M-V is off by a mean of 11 kJ/mol (3.7%), and passes the marks that were set beforehand."], "members": [{"member": "AlH2(NMe2) (Z = H)", "ωB97M-V": 191.4, "PBE0-D3(BJ)": 200.8, "r²SCAN-D4": 198.3, "ωB97M(2)": 191.6, "CCSD(T)": 188.9}, {"member": "AlMe2(NMe2) (Z = Me)", "ωB97M-V": 188.7, "PBE0-D3(BJ)": 197.1, "r²SCAN-D4": 194.1, "ωB97M(2)": 188.4, "CCSD(T)": 186.7}, {"member": "AlCl2(NMe2) (Z = Cl)", "ωB97M-V": 183.6, "PBE0-D3(BJ)": 193.1, "r²SCAN-D4": 189.3, "ωB97M(2)": 184.4, "CCSD(T)": 182.0}, {"member": "Al(NMe2)3 (Z = NMe2, dimethylamido)", "ωB97M-V": 168.2, "PBE0-D3(BJ)": 175.9, "r²SCAN-D4": 172.1, "ωB97M(2)": 166.0, "CCSD(T)": 164.9}], "agreement": {"margin": 4.0, "all methods": {"on_each_member's_sign": {"agree": 4, "disagree": 0}, "on_each_pair's_order": {"agree": 4, "disagree": 0, "too_close_to_tell": 2}}, "PBE0-D3(BJ) against ωB97M-V": {"on_each_member's_sign": {"agree": 4, "disagree": 0}, "on_each_pair's_order": {"agree": 4, "disagree": 0, "too_close_to_tell": 2}, "mean_difference": 8.75, "mean_absolute_difference_as_percent_of_the_mean_size": 4.8, "mean_absolute_difference_in_changes_between_members_as_percent_of_their_mean_size": 8.6}, "r²SCAN-D4 against ωB97M-V": {"on_each_member's_sign": {"agree": 4, "disagree": 0}, "on_each_pair's_order": {"agree": 5, "disagree": 0, "too_close_to_tell": 1}, "mean_difference": 5.48, "mean_absolute_difference_as_percent_of_the_mean_size": 3.0, "mean_absolute_difference_in_changes_between_members_as_percent_of_their_mean_size": 12.4}, "ωB97M(2) against ωB97M-V": {"on_each_member's_sign": {"agree": 4, "disagree": 0}, "on_each_pair's_order": {"agree": 4, "disagree": 0, "too_close_to_tell": 2}, "mean_difference": -0.375, "mean_absolute_difference_as_percent_of_the_mean_size": 0.5, "mean_absolute_difference_in_changes_between_members_as_percent_of_their_mean_size": 12.7}, "CCSD(T) against ωB97M-V": {"on_each_member's_sign": {"agree": 4, "disagree": 0}, "on_each_pair's_order": {"agree": 5, "disagree": 0, "too_close_to_tell": 1}, "mean_difference": -2.35, "mean_absolute_difference_as_percent_of_the_mean_size": 1.3, "mean_absolute_difference_in_changes_between_members_as_percent_of_their_mean_size": 7.5}}}, {"quantity": "the saddle point's enthalpy over the separate reactants at 298 K, in kJ/mol", "methods_and_checks": ["Single points, in Gaussian bases, on PBE0-D3(BJ) structures, with shared vibrational and spin–orbit terms. CCSD(T) is in a triple-zeta basis, with MP2's correction to quadruple zeta. A member may never have been made. The check that follows covers only the members that are marked as within it. A check on 9 measured activation energies (of β-hydride elimination from alkyls of B, Al and Ga, and of the decay of SiH4, Si2H6 and GeH4) missed its marks, as only 5 gave a saddle in PBE0. With ωB97M-V added for such saddles, 9 of the same cases give one, and ωB97M-V is off by a mean of 10 kJ/mol (6.3%), and most on Si2H6, whose saddle lies under its products. Its changes between like molecules are 83% off, and too few are clear for a verdict."], "members": [{"member": "AlH2(NMe2) (Z = H)", "note": "In enthalpy the saddle lies below the separate products, so parting those takes more than this barrier.", "ωB97M-V": 160.7, "PBE0-D3(BJ)": 154.6, "r²SCAN-D4": 143.7, "ωB97M(2)": 164.9, "CCSD(T)": 163.3}, {"member": "AlMe2(NMe2) (Z = Me)", "note": "In enthalpy the saddle lies below the separate products, so parting those takes more than this barrier.", "ωB97M-V": 163.6, "PBE0-D3(BJ)": 158.0, "r²SCAN-D4": 146.6, "ωB97M(2)": 166.8, "CCSD(T)": 165.2}, {"member": "AlCl2(NMe2) (Z = Cl)", "note": "In enthalpy the saddle lies below the separate products, so parting those takes more than this barrier.", "ωB97M-V": 164.9, "PBE0-D3(BJ)": 158.8, "r²SCAN-D4": 148.6, "ωB97M(2)": 168.8, "CCSD(T)": 167.4}, {"member": "Al(NMe2)3 (Z = NMe2, dimethylamido)", "ωB97M-V": 181.4, "PBE0-D3(BJ)": 174.6, "r²SCAN-D4": 165.7, "ωB97M(2)": 185.0, "CCSD(T)": 184.5}], "agreement": {"margin": 4.0, "all methods": {"on_each_member's_sign": {"agree": 4, "disagree": 0}, "on_each_pair's_order": {"agree": 3, "disagree": 0, "too_close_to_tell": 3}}, "PBE0-D3(BJ) against ωB97M-V": {"on_each_member's_sign": {"agree": 4, "disagree": 0}, "on_each_pair's_order": {"agree": 4, "disagree": 0, "too_close_to_tell": 2}, "mean_difference": -6.15, "mean_absolute_difference_as_percent_of_the_mean_size": 3.7, "mean_absolute_difference_in_changes_between_members_as_percent_of_their_mean_size": 5.7}, "r²SCAN-D4 against ωB97M-V": {"on_each_member's_sign": {"agree": 4, "disagree": 0}, "on_each_pair's_order": {"agree": 4, "disagree": 0, "too_close_to_tell": 2}, "mean_difference": -16.5, "mean_absolute_difference_as_percent_of_the_mean_size": 9.8, "mean_absolute_difference_in_changes_between_members_as_percent_of_their_mean_size": 7.3}, "ωB97M(2) against ωB97M-V": {"on_each_member's_sign": {"agree": 4, "disagree": 0}, "on_each_pair's_order": {"agree": 3, "disagree": 0, "too_close_to_tell": 3}, "mean_difference": 3.73, "mean_absolute_difference_as_percent_of_the_mean_size": 2.2, "mean_absolute_difference_in_changes_between_members_as_percent_of_their_mean_size": 5.2}, "CCSD(T) against ωB97M-V": {"on_each_member's_sign": {"agree": 4, "disagree": 0}, "on_each_pair's_order": {"agree": 4, "disagree": 0, "too_close_to_tell": 2}, "mean_difference": 2.45, "mean_absolute_difference_as_percent_of_the_mean_size": 1.5, "mean_absolute_difference_in_changes_between_members_as_percent_of_their_mean_size": 7.3}}}]}